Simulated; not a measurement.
{"fragment": "HfI3", "formula": "HfI3", "face": "HfN(100)", "about": "Part of a network of reactions for the thermal atomic layer deposition of HfN on itself. The slab was cut from the crystal at rev-vdW-DF2's lattice (a = 4.529 Å), and is 6.9 Å thick, with its lowest 50% of atoms held and Hf and N outermost. In rev-vdW-DF2 it had the lowest surface energy of 6 endings with the film's own formula, of 6 low-index faces that aren't polar, each in its smallest cell. In rev-vdW-DF2's tests of this slab with Cl, CO and an adatom, a finer k-mesh than the energies' moved an energy of adsorption by up to 0.02 eV (1.1%), a wider cell (where the site was the same) by 0.01 eV (0.6%), and more held layers by 0.07 eV (3.0%), where the percentages are of those energies' mean size. Its low work function can bring the program's warning of density in the vacuum, but 7.5 Å more vacuum moved the energies of NH₃, NH₂ and Br by at most 0.001 eV (0.1% of their binding). Vibrations are taken on a rigid slab, so by the reduced mass the stretch of a bond to one of its N, other than H's, can be a quarter or more too low.", "method": "Plane-wave PAW DFT. rev-vdW-DF2 made the structures and vibrations, from starts that learned potentials proposed, and r²SCAN+rVV10, optB88-vdW and RPBE are single points on those structures. optB88-vdW is close kin to rev-vdW-DF2, so their agreement shows little, and RPBE has no dispersion, so it binds large fragments too weakly. A star marks what is adsorbed. Each fragment is alone in its cell on a clean face, where a film that grows is crowded and rough. Energies are electronic, with no zero-point energy unless they say so. The slab is Hf40N40, with its lowest 40 atoms held, in a cell of 1.03 nm² by 22.5 Å, with a dipole correction. Its k-mesh is 2×2 shifted for structures and 3×3 for energies, which are extrapolated from a Gaussian smearing of 0.2 eV. Each energy had a search for lower electronic states. rev-vdW-DF2's also tested for a magnet, and the other methods have spin only where it found one. Free molecules and solids were relaxed in rev-vdW-DF2 too, in cells and meshes of their own, and each method has one cutoff for them and the slab. Atoms count as bonded within 1.22 times the sum of their covalent radii plus 0.1 Å, and hollows of different stacking aren't told apart. Wavenumbers are with the slab held still, so by the reduced mass the stretch of a bond to one of its atoms is too low, by up to about half where that atom is much the lighter.", "search": "The learned potential PET-MAD relaxed 112 starts, which were made by docking it at random sites. It then tried 64 changes to the lowest. Another learned potential relaxed 144 more starts. DFT relaxed 3 of the proposed structures. Its state came from none of those searches' starts, but from a second search or a saddle's descent.", "known_errors": ["Against 9 binding energies of H, O and small molecules on Ru, Rh and Ir, derived from measurements, the mean absolute error was 0.33 eV (29% of the mean size) in rev-vdW-DF2, 0.49 (43%) in r²SCAN+rVV10, 0.33 (29%) in optB88-vdW and 0.29 (25%) in RPBE. In rev-vdW-DF2, all of them were too strong. RPBE's error is mostly that of NH₃ and two alkanes, which it binds too weakly or not at all. In rev-vdW-DF2, 7 differences between them of over 0.2 eV (0.61 on average) were 25% off, and 100% had the right sign. So rev-vdW-DF2 missed our pass mark (0.2 eV and 25%, with differences under 50% off and 85% right in sign). Trends between faces are barely tested. No measured case had a halogen, a precursor or a large ligand, or was on Mo or a compound.", "In all 26 whole reactions that were checked against tabulated enthalpies (of metal halides, carbonyls and RuO₄), all four methods put the way from the gaseous precursor to the film too far uphill, by a mean 1.6 to 1.9 eV a molecule (47% to 57% of the mean size). Their spread doesn't show this error, and how it's shared among the steps is unknown.", "A random 75 early fragments were searched again, about three times as hard and from another seed. In rev-vdW-DF2 that found a state over 0.1 eV lower (3% of a mean formation energy) in 6 of them, by at most 0.8 eV. The larger ones among them had had about 50 to 65 starts on PET-MAD, where later ones have 112."], "adsorption_energy_eV": {"reaction": "HfI3(g) → HfI3*", "unpaired_electrons_in_the_gas": 1, "rev-vdW-DF2": -4.6, "r²SCAN+rVV10": -5.15, "optB88-vdW": -4.72, "RPBE": -2.88, "range": "2.27 eV, 52% of their mean size (0.55 eV without RPBE)", "signs": "agree"}, "formation_energy_eV": {"reaction": "Hf(solid) + 3 HI(g) → HfI3* + 1.5 H2(g)", "rev-vdW-DF2": -6.67, "r²SCAN+rVV10": -7.54, "optB88-vdW": -7.01, "RPBE": -5.2, "range": "2.34 eV, 35% of their mean size (0.87 eV without RPBE)", "signs": "agree"}, "desorption": {"about": "Whole, by detailed balance with an ideal gas, assuming that every collision sticks with no barrier, on 15 sites a nm². It may react sooner. The adsorbate's atoms vibrate harmonically on a rigid slab, with imaginary modes and those under 50 cm⁻¹ raised to that, which understates the entropy of what is loosely bound.", "°C": [200, 300, 400], "rev-vdW-DF2_zero_point_change_on_adsorbing_eV": 0.02, "free_energy_of_adsorption_at_10_Pa_eV": {"rev-vdW-DF2": [-3.13, -2.84, -2.55], "r²SCAN+rVV10": [-3.68, -3.39, -3.1], "optB88-vdW": [-3.25, -2.96, -2.67], "RPBE": [-1.41, -1.12, -0.83]}, "log10_rate_constant_per_s": {"rev-vdW-DF2": [-29.8, -21.5, -15.6], "r²SCAN+rVV10": [-35.7, -26.3, -19.8], "optB88-vdW": [-31.1, -22.6, -16.6], "RPBE": [-11.5, -6.4, -2.8], "range": [24.2, 19.9, 17.0], "range_without_RPBE": [5.9, 4.8, 4.2]}}, "in_rev-vdW-DF2": {"bonded": "Hf to 4 Hf and 1 N; I to 1 Hf (×3)", "bonds_to_the_slab_Å": {"Hf1–N(s)": [2.12], "Hf1–Hf(s)": [3.11, 3.15, 3.15, 3.17], "I2–Hf(s)": [3.01], "I3–Hf(s)": [3.01], "I4–Hf(s)": [2.97]}, "own_bonds_Å": {"Hf1–I2": 2.84, "Hf1–I3": 2.83, "Hf1–I4": 2.94}, "bader_charge_e": -0.55, "bader_charges_e": {"Hf1": 1.27, "I2": -0.6, "I3": -0.6, "I4": -0.61}, "work_function_eV": {"clean": 2.87, "with_it": 3.7}, "d_band_centre_of_the_bonded_atoms_when_clean_eV": 1.44, "moment_of_the_cell_μB": 0.81, "largest_move_of_a_slab_atom_Å": 0.14, "wavenumbers_cm-1": "29 34 42 55 61 79 82 86 116 121 156 163", "poses_and_their_eV_above_it_on_the_structures_mesh": [["Hf to 4 Hf and 1 N; I to 1 Hf (×3)", 0.0], ["Hf to 1 Hf; I to 1 Hf (×3)", 1.41]], "structure_Å": "Hf1 0.00 0.00 2.11; I2 -2.31 1.43 2.94; I3 2.53 -0.98 2.94; I4 -1.26 -2.52 2.92; Hf(s) 1.01 2.02 -0.03; Hf(s) 2.05 -1.08 -0.03; Hf(s) -2.09 0.99 -0.03; Hf(s) -1.05 -2.11 0.00; N(s) -0.02 -0.05 0.00"}, "run_times": ["a search for a fragment's poses with the learned potential PET-MAD (84 atoms): 258 s on 16 vCPUs (AMD EPYC).", "relaxations with a learned potential, and not DFT (84 atoms): 15 s on one shared H100.", "rev-vdW-DF2 relaxation of a slab, 4 runs (80 to 84 atoms): 41 to 484 s each on 16 vCPUs (AMD EPYC, Intel Xeon).", "rev-vdW-DF2 single point on a slab, with a search for lower electronic states, 3 runs (80 to 84 atoms): 29 to 495 s each on 16 vCPUs (AMD EPYC).", "r²SCAN+rVV10 single point on a slab, with a search for lower electronic states, 2 runs (80 to 84 atoms): 399 to 1,895 s each on 16 vCPUs (Intel Xeon).", "optB88-vdW single point on a slab, with a search for lower electronic states, 2 runs (80 to 84 atoms): 164 to 2,145 s each on 16 vCPUs (Intel Xeon).", "RPBE single point on a slab, with a search for lower electronic states, 2 runs (80 to 84 atoms): 51 to 917 s each on 16 vCPUs (AMD EPYC, Intel Xeon).", "rev-vdW-DF2 force constants of an adsorbate by finite differences in the DFT code (84 atoms): 677 s on 16 vCPUs (AMD EPYC)."]}